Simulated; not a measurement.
{"formula": "Li2InIO6", "space_group": "R3", "property": "relaxed structure and formation energy", "method": {"name": "r²SCAN", "program": "our DFT code", "known_error": "On oxides and halides in our tests, it missed measured formation enthalpies by 0.07 eV per atom and volumes by 1% on average. Its competing phases and elements may have used any of our builds. Put on one zero, their energies agreed within 0.13 meV per atom in nine of ten, but about one magnetic run in fifty ended in another state."}, "notes": ["A learned potential took the relaxation's first steps, and DFT finished it. No distortion of lower symmetry was looked for, except any that an order of spins or orbitals brings, so the crystal may be unstable against one.", "The values with spin–orbit coupling rest on a further run, with no atom moved. All the others leave it out. In our tests on six compounds, our DFT code and VASP differed by 0.01 eV per atom on average in the coupling's effect on the formation energy.", "The hull is built from a list of measured and predicted phases of these elements, in the same method. Most of those were relaxed by a learned potential and then loosely by DFT, which in a few left the potential's cell as it was.", "A label such as Li1 counts that element's sites, in the structure's order.", "The formation energy is relative to bcc Li, tetragonal In, solid I₂ and O₂ molecules.", "Our list of phases has no other structure of this formula, so none was compared.", "The gap of an oxide of Zn, Cd, In or tetravalent Sn in r²SCAN is often half the real one."], "structure": {"cell": {"a": 5.157, "c": 13.816}, "sites": [["Li", "3a", 0, 0, 0], ["Li", "3a", 0, 0, 0.4884], ["In", "3a", 0, 0, 0.2113], ["I", "3a", 0, 0, 0.7033], ["O", "9b", 0, 0.7103, 0.6197], ["O", "9b", 0.0145, 0.3722, 0.4425]], "relaxed_in": "r²SCAN", "before_relaxation": {"source": "a calculated one from the Alexandria database", "space_group": "R3", "cell": {"a": 5.241, "c": 13.97}, "sites": [["Li", "3a", 0, 0, 0], ["Li", "3a", 0, 0, 0.4889], ["In", "3a", 0, 0, 0.211], ["I", "3a", 0, 0, 0.7022], ["O", "9b", 0.0006, 0.712, 0.6176], ["O", "9b", 0.013, 0.3722, 0.4406]]}}, "values": {"formation_energy_eV_per_atom": -1.353, "energy_above_hull_meV_per_atom": 0, "cohesive_energy_eV_per_atom": 3.74, "band_gap_eV": 2.41, "gap_is_direct": false, "least_direct_gap_eV": 2.55, "density_g_per_cm3": 5.5, "volume_Å3_per_atom": 10.61, "magnetic_order": "none", "formation_energy_with_spin_orbit_eV_per_atom": -1.343, "band_gap_with_spin_orbit_eV": 2.42, "least_direct_gap_with_spin_orbit_eV": 2.56, "dimensions_of_bonding": 3, "is_polar": true, "nearest_neighbours_Å": {"I–O": 1.87, "Li–O": 1.95, "In–O": 2.11}, "neighbours": {"Li1": "6 O (3 at 1.95 and 3 at 2.27 Å) [LiO₆ octahedron, uneven bonds, angles 75 to 110°]", "Li2": "6 O (3 at 1.99 and 3 at 2.35 Å) [LiO₆ octahedron, uneven bonds, angles 67 to 110°]", "In": "6 O (3 at 2.11 and 3 at 2.21 Å) [InO₆ octahedron, angles 84 to 98°]", "I": "6 O (3 at 1.87 and 3 at 1.89 Å) [IO₆ octahedron, angles 86 to 94°]", "O1": "1 I at 1.89 Å, 2 Li at 1.95 and 2.35 Å and 1 In at 2.11 Å", "O2": "1 I at 1.87 Å, 2 Li at 1.99 and 2.27 Å and 1 In at 2.21 Å"}, "shortest_distances_of_other_pairs_Å": {"Li–In": 2.92, "Li–Li": 3.67}, "lowest_mixture_of_other_formulas": [{"formula": "LiIO3", "space_group": "P4_2/n", "share_of_atoms": 0.375, "formation_energy_eV_per_atom": -1.0, "structure_is_from": "the Materials Project"}, {"formula": "Li5IO6", "space_group": "P3_112", "share_of_atoms": 0.3, "formation_energy_eV_per_atom": -1.684, "structure_is_from": "the Materials Project"}, {"formula": "In2O3", "space_group": "Ia-3", "share_of_atoms": 0.25, "formation_energy_eV_per_atom": -1.851, "structure_is_from": "the Materials Project"}, {"formula": "O2", "space_group": "C2/m", "share_of_atoms": 0.075, "formation_energy_eV_per_atom": -0.028, "structure_is_from": "the Materials Project"}], "energy_above_that_mixture_meV_per_atom": -8}, "notes_on_the_results": {"notes": ["Through its 6 O, Li1 shares a face with 1 In, edges with 3 I, and corners with 6 Li (Li–O–Li 119 to 128°) and 3 In. Through its 6 O, Li2 shares a face with 1 I, edges with 3 In, and corners with 6 Li (Li–O–Li 119 to 128°) and 3 I. Through its 6 O, In shares a face with 1 Li, edges with 3 Li, and corners with 3 Li and 6 I. Through its 6 O, I shares a face with 1 Li, edges with 3 Li, and corners with 3 Li and 6 In.", "The relaxed crystal is itself among the listed phases, one from Alexandria.", "No moments survive from a start with parallel spins.", "The band gap is indirect, from the zone-boundary point k = (0, 0.5, 1) to Γ. The least direct gap lies at Γ. Here k is in the reciprocal axes of the conventional cell."]}, "run_times": {"relaxation_and_ground_state": ["The learned potential PET-MAD, first guess at the structure, which DFT may not use (10 atoms): 14 s on 4 vCPUs (AMD EPYC).", "Our DFT code, r²SCAN single point, 3 runs (10 atoms): from 6 s (4×4×4 k-mesh) to 22 s (7×7×7 k-mesh) on 4 vCPUs (Intel Xeon), summing to 39 s.", "Our DFT code, r²SCAN relaxation (10 atoms, 98 k-points, 6 steps): 15 s on 4 vCPUs (Intel Xeon).", "Our DFT code, r²SCAN single point with band energies, 2 runs (10 atoms, 98 k-points): 9 s (bands at 10 k-points) and 21 s (bands at 91 k-points) on 4 vCPUs (Intel Xeon).", "Our DFT code, r²SCAN+SOC single point with band energies (10 atoms, 4×4×4 k-mesh, bands at 10 k-points): 17 s on 4 vCPUs (Intel Xeon).", "Together these used 7.7 vCPU-minutes."]}}